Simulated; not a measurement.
{"formula": "HfNb3Mo2", "space_group": "P4/mmm", "property": "optical response and colour of a metal", "method": {"name": "r²SCAN", "program": "dft", "known_error": "In our tests on 21 metals, its reflectance near 633 nm missed the measured one by 4 percentage points in the median, but by 19 to 28 in copper, TiN and AuAl₂, and in an earlier test by 38 in VN."}, "notes": ["The spectrum is that of independent particles, without local fields or spin–orbit coupling. The free electrons' damping isn't calculated, but taken as 0.1 eV. The transitions between bands are smeared by 0.1 eV, and their lifetimes, which would smooth peaks and dips, are left out.", "A reflectance is a flat surface's at normal incidence, and the colour is that of its mirror reflection in daylight. They and ε are means over polarisations. The film is free-standing and has that mean ε, and the sunlight is AM1.5G. The sphere is far smaller than the wavelength, and a value for a range is a mean over photon energy.", "The lowest plasmon is taken as the first energy at which ε₁ rises through zero with an ε₂ under 2, or under 5 if that zero is sharp. The strongest peak of energy loss can lie far higher. Over 8 eV ε₁ often grazes zero, so the plasmon can be many eV wide, and another zero could have counted. Its energy hasn't been tested against measurement."], "values": {"unscreened_plasma_energy_of_free_electrons_eV": 5.75, "least_unscreened_plasma_energy_over_polarisations_eV": 4.25, "polarisation_of_plasmon_and_onset": "across c", "lowest_plasmon_eV": 12.12, "interband_onset_eV": null, "reflectance_percent": {"450 nm": 57, "550 nm": 63, "633 nm": 64, "650 nm": 64}, "permittivity_at_633_nm": {"ε1": -4.9, "ε2": 33}, "interband_ε2": {"0.5 eV": 105, "0.75 eV": 59, "1 eV": 35, "1.25 eV": 34, "1.5 eV": 35, "2 eV": 32, "3 eV": 19, "5 eV": 18}, "plasmonic_quality_−ε1/ε2_at_633_nm": 0.15, "colour_CIELAB": {"L*": 83, "a*": 0, "b*": 5, "C*": 5}, "sunlight_absorbed_by_an_opaque_piece_percent": 34, "daylight_through_a_10_nm_film_percent": 15, "width_of_hyperbolic_range_eV": 0.0, "absorption_of_a_small_sphere_in_water_um2_per_um3": {"400 to 700 nm": 11, "700 to 1350 nm": 3.9}, "mean_interband_ε2_from_800_to_2500_nm": 49}, "structure": {"cell": {"a": 3.248, "c": 10.091}, "sites": [["Hf", "1a", 0, 0, 0], ["Nb", "1d", 0.5, 0.5, 0.5], ["Nb", "2h", 0.5, 0.5, 0.1898], ["Mo", "2g", 0, 0, 0.338]], "relaxed_in": "r²SCAN", "starting_structure": "a calculated one from the Alexandria database"}, "ground_state": {"method": "r²SCAN", "program": "dft", "energy_above_hull_meV_per_atom": 42, "magnetic_order": "none"}, "notes_on_the_results": {"notes": ["The free electrons' plasma energy is 5.75 eV (6.4 across c and 4.2 along c). The plasmon is given for light polarised across c, where the crystal conducts best. That polarisation's ε₁ first rises through zero at 1.37 eV, but with an ε₂ of 31 that is too damped to count as a plasmon. The lowest zero that is sharp, or has little loss, is the plasmon at 12.12 eV.", "Up to 8 eV, the mean ε₂ of the transitions between bands has a local peak of 20 at 4.3 eV. For light polarised across c, the ε₂ of the transitions between bands is already over 1 at 0.3 eV, the lowest energy that is looked at, so no onset is given. A clear window, in which it stays under 1 just above the plasmon, is looked for only where the plasmon lies under 5 eV.", "The absorption of a small sphere of it in water has no strong, clear peak between 0.5 and 5 eV, but rises to 28 μm² per μm³ by 5 eV. The sphere's plasmon needs ε₁ near −3.5 and a small ε₂.", "From 3.25 eV to 3.67 eV, ε₁ is negative for one polarisation and positive for another, and that is the widest of several such stretches. But to count as hyperbolic it has to be larger in size than ε₂ in both, and no such range is 0.05 eV wide. Within that stretch it comes nearest at 3.43 eV, where ε is −1.9 + 17i across c and 1.8 + 16i along c."]}, "run_times": {"this_property": ["r²SCAN single point with independent-particle optics (6 atoms, 588 k-points, 147-point k-mesh for the optics, 111 bands, k·p interpolation between the k-points): 57 s on 4 vCPUs (AMD EPYC)."]}}